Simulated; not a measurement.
{"formula": "Au2TiAl", "space_group": "Fm-3m", "property": "surface energy and work function", "of": {"face": "(1 0 0)", "terminations": ["2 Au, with TiAl at 1.60 Å beneath it as cut", "TiAl, with 2 Au at 1.60 Å beneath it as cut"]}, "method": {"name": "r²SCAN on a slab", "program": "dft", "known_error": "In our r²SCAN tests, work functions were 0.2 eV too low on average and up to 0.7 (37 faces of 16 crystals), and five elements' mean surface energies within 21% of measurement; compounds' are untested."}, "notes": ["The surface stress is rough: in our test on one face of a metal, it went from 0.8 to 1.9 N/m with the mesh and the thickness.", "The cut breaks 19.5 Au–Al (2.78 Å), 19.5 Au–Ti (2.78 Å), 9.7 Au–Au (3.21 Å) and 9.7 Ti–Al (3.21 Å) bonds per nm², for the two new faces together.", "The slab's two sides differ, so its energy and stress are their means, and any pair of numbers is in the order of the terminations.", "The slab is bare and stoichiometric. A learned potential (PET-OMat) chose its cut and starting positions, from which r²SCAN relaxed it, with its middle held. A reconstruction may have been missed, and no other thickness was tried.", "The values leave out spin–orbit coupling."], "values": {"mean_surface_energy_J_per_m2": 1.67, "work_function_eV": [4.93, 3.94], "mean_tensile_surface_stress_averaged_over_directions_N_per_m": 1.8, "outer_atoms_move_out_from_slab_middle_A": [{"Au": -0.13}, {"Ti": -0.13, "Al": -0.09}]}, "structure": {"cell": {"a": 6.412}, "sites": [["Au", "8c", 0.25, 0.25, 0.25], ["Ti", "4a", 0, 0, 0], ["Al", "4b", 0.5, 0.5, 0.5]], "relaxed_in": "r²SCAN", "starting_structure": "a calculated one from the Materials Project", "slab": {"atoms": 20, "thickness_A": 16.0, "surface_cell": {"a": 4.53, "b": 4.53, "gamma": 90.0}}}, "ground_state": {"method": "r²SCAN", "program": "dft", "energy_above_hull_meV_per_atom": 41, "magnetic_order": "none"}, "notes_on_the_results": {"notes": ["Another cut of this face gives 1.71 J/m²."]}, "run_times": {"this_property": ["The learned potential PET-OMat, first guess at the structure, which DFT may not use (4 atoms): 7 s on 4 vCPUs (Intel Xeon).", "The learned potential PET-OMat, screening and relaxations of candidate slabs, 3 runs (at most 112 atoms): from 24 s (1 face) to 2.3 min (8 faces) on 16 vCPUs, summing to 3.5 min.", "r²SCAN relaxation in a fixed cell, 3 runs (cell with vacuum): from 21 s (20 atoms, 64 k-points, 4 steps) to 39 s (28 atoms, 48 k-points, 5 steps) on 16 vCPUs (AMD EPYC), summing to 87 s.", "r²SCAN single point, 3 runs (cell with vacuum): from 21 s (20 atoms, 144 k-points) to 31 s (28 atoms, 108 k-points) on 16 vCPUs (AMD EPYC), summing to 78 s.", "r²SCAN single point (4 atoms, 3,024 k-points): 30 s on 4 vCPUs (AMD EPYC).", "r²SCAN single point, 5 runs: from 15 s (4 atoms, 2,592 k-points) to 94 s (32 atoms, 84 k-points, cell with vacuum) on 4 vCPUs, summing to 4.0 min.", "r²SCAN relaxation in a fixed cell (16 atoms, 64 k-points, cell with vacuum, 6 steps): 54 s on 4 vCPUs (Intel Xeon 6975P-C).", "r²SCAN relaxation in a fixed cell (32 atoms, 40 k-points, cell with vacuum, 5 steps): 5 s on one H100 GPU.", "Together these used 2.0 vCPU-hours and 5 s of an H100.", "These runs were for 5 cuts of its faces together."]}}